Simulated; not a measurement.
{"formula": "LaCu2Sn2", "space_group": "P2_1/m", "property": "relaxed structure and formation energy", "method": {"name": "r²SCAN", "program": "dft", "known_error": "On alloys and other crystals with few anions or none in our tests, it missed measured formation enthalpies by 0.05 eV per atom and volumes by 1.5% on average. Its competing phases and elements may have used any of our builds. Put on one zero, their energies agreed within 0.13 meV per atom in nine of ten, but about one magnetic run in fifty ended in another state."}, "notes": ["A learned potential took the relaxation's first steps, and DFT finished it. No distortion of lower symmetry was looked for, except any that an order of spins or orbitals brings, so the crystal may be unstable against one.", "The values with spin–orbit coupling rest on a further run, with no atom moved. All the others leave it out.", "The hull is built from a list of measured and predicted phases of these elements, in the same method. Most of those were relaxed by a learned potential and then loosely by DFT, which in a few left the potential's cell as it was.", "In our tests the cohesive energies of 22 transition metals missed by 0.4 eV per atom on average, and a compound carries its elements' errors in proportion.", "The states at the Fermi level are averaged over about 0.1 eV.", "A label such as Cu1 counts that element's sites, in the structure's order.", "The formation energy is relative to double hcp La, fcc Cu and grey Sn.", "r²SCAN puts grey tin, the reference for Sn, about 0.1 eV per atom too far below white tin, the metal (against the real difference in Mehl et al., arXiv:2010.07168). So a metal's formation energy can be about 0.1 eV too high for each Sn atom, as our fit to measured intermetallics also finds, with a wide scatter. That changes its energy above the hull only where elemental Sn is a competing phase."], "structure": {"cell": {"a": 4.518, "b": 4.496, "c": 10.569, "beta": 90.77}, "sites": [["La", "2e", 0.2423, 0.25, 0.2395], ["Cu", "2e", 0.2519, 0.25, 0.634], ["Cu", "2e", 0.7856, 0.25, 0.9998], ["Sn", "2e", 0.2761, 0.25, 0.8758], ["Sn", "2e", 0.7487, 0.25, 0.5002]], "relaxed_in": "r²SCAN", "before_relaxation": {"source": "a calculated one from the Alexandria database", "space_group": "P2_1/m", "cell": {"a": 4.529, "b": 4.503, "c": 10.725, "beta": 90.77}, "sites": [["La", "2e", 0.2412, 0.25, 0.2396], ["Cu", "2e", 0.2513, 0.25, 0.6358], ["Cu", "2e", 0.7857, 0.25, 0.9999], ["Sn", "2e", 0.277, 0.25, 0.8745], ["Sn", "2e", 0.7482, 0.25, 0.5003]]}}, "values": {"formation_energy_eV_per_atom": -0.502, "energy_above_hull_meV_per_atom": 0, "cohesive_energy_eV_per_atom": 4.15, "band_gap_eV": 0.0, "states_at_fermi_level_per_eV_per_atom": 0.36, "unenhanced_sommerfeld_coefficient_mJ_per_K2_per_mol_of_atoms": 0.85, "density_g_per_cm3": 7.79, "volume_Å3_per_atom": 21.46, "magnetic_order": "none", "formation_energy_with_spin_orbit_eV_per_atom": -0.502, "band_gap_with_spin_orbit_eV": 0.0, "states_at_fermi_level_with_spin_orbit_per_eV_per_atom": 0.36, "dimensions_of_bonding": 3, "is_polar": false, "nearest_neighbours_Å": {"Cu–Sn": 2.56, "La–Cu": 3.25}, "neighbours": {"La": "8 Cu at 3.25 to 3.55 Å and 8 Sn at 3.37 to 3.57 Å [1 more Sn at 3.85 Å]", "Cu1": "5 Sn (1 at 2.56, 3 at 2.66 and 1 at 2.67 Å) and 4 La (2 at 3.45 and 2 at 3.46 Å)", "Cu2": "4 Sn (1 at 2.59, 2 at 2.62 and 1 at 2.63 Å), 2 Cu at 2.97 Å and 4 La (1 at 3.25, 2 at 3.38 and 1 at 3.55 Å) [2 more Cu at 3.42 Å]", "Sn1": "5 Cu at 2.56 to 2.63 Å and 4 La (2 at 3.37 and 2 at 3.46 Å) [1 more La at 3.85 Å]", "Sn2": "4 Cu (3 at 2.66 and 1 at 2.67 Å), 4 Sn (2 at 3.18 and 2 at 3.20 Å) and 4 La (2 at 3.55, 1 at 3.56 and 1 at 3.57 Å) [distorted cuboctahedron]"}, "lowest_mixture_of_other_formulas": [{"formula": "LaCuSn2", "space_group": "Cmcm", "share_of_atoms": 0.8, "formation_energy_eV_per_atom": -0.598, "structure_is_by_analogy": true}, {"formula": "Cu", "share_of_atoms": 0.2}], "energy_above_that_mixture_meV_per_atom": -24}, "measured": ["Measured at an unlisted temperature, in space group P4/nmm: a = 4.464 Å and c = 10.509 Å (Dörrscheidt et al., Journal of the Less-Common Metals 83, 269, 1982; COD 1524265). The relaxed volume is 2.5% larger. The relaxed crystal is less symmetric than the measured one: its cell's shape differs by strains of up to 0.8%, and its atoms are displaced by up to 0.16 Å.", "Measured on LaCu2Sn2 (P4/nmm): volume 20.94 Å³/atom (diffraction)."], "notes_on_the_results": {"notes": ["Another structure of this formula, a measured one (COD 1524265) in space group P4/nmm, lies 2 meV per atom above the crystal, which counts as a tie, and has nearly the same volume.", "No lower state came from starting with parallel or opposed spins."]}, "run_times": {"relaxation_and_ground_state": ["The learned potential PET-MAD, first guess at the structure, which DFT may not use (10 atoms): 20 s on 4 vCPUs (AMD EPYC).", "r²SCAN single point, 2 runs (10 atoms): 11 s (144 k-points, light settings) and 28 s (50 k-points, spin-polarised) on 4 vCPUs (Intel Xeon).", "r²SCAN single point, 9 runs: from 6 s (10 atoms, 144 k-points, spin-polarised, light settings) to 60 s (20 atoms, 72 k-points, spin-polarised, light settings) on 16 vCPUs, summing to 3.9 min.", "r²SCAN relaxation, 2 runs (10 atoms): 29 s (168 k-points, 6 steps) and 42 s (432 k-points, 4 steps) on 16 vCPUs (Intel Xeon).", "r²SCAN single point with band energies (10 atoms, 210 k-points, bands at 303 k-points): 10 s on 16 vCPUs (AMD EPYC).", "r²SCAN single point with density of states (10 atoms, 96 k-points, 768-point k-mesh for the density of states): 20 s on 16 vCPUs (Intel Xeon).", "r²SCAN+SOC single point with density of states (10 atoms, 96 k-points, 768-point k-mesh for the density of states): 82 s on 16 vCPUs (Intel Xeon).", "Together these used 1.9 vCPU-hours."]}}